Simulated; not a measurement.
{"formula": "Cu3In2(PO4)4", "space_group": "P2_1/c", "property": "lattice thermal conductivity", "of": {"temperature_K": 600}, "method": {"name": "the phonons' Boltzmann equation with three-phonon, four-phonon and isotope scattering but none by spins, and wave-like tunnelling between branches, on forces from r²SCAN", "program": "The DFT code, phono3py 4.13 and FourPhonon 1.3, with our own scripts for the force constants", "known_error": "In our test of r²SCAN near 300 K on 7 crystals with such strongly damped phonons, it was typically a factor of 1.4 from the measured value, and mostly too low. None of those was a metal or a magnet, or held hydrogen."}, "notes": ["The conductivity is a mean over directions, for the perfect lattice as it is at 0 K, whether or not that survives to this temperature.", "The force constants were fitted to the forces in 70 randomly displaced supercells, with Born charges found by perturbation theory with PBEsol+U, on the crystal as relaxed in that, with a U of 7 eV on Cu.", "The forces are those of the antiferromagnetic state that was calculated, at 0 K. Heat that the spins carry is left out, and so is their scattering of phonons. That scattering would lower the lattice's part, above all where the spins are disordered. In our test at 300 K, MnF₂, MnO and MnTe, and NiO and Fe₂O₃ with a U, came out at 0.7 to 1.4 times their measured conductivities, but Cr₂O₃ at 3.4 times.", "The strongest bonds set the cubic forces' share, which says little of a loosely held atom.", "The carriers' medians are weighted by the heat that each mode carries, and that of the free path needn't be the product of the other two. These medians follow whichever modes still carry the heat, so more scattering can raise them.", "Branches are counted from the lowest at each wavevector.", "The phonons' mesh has 125 wavevectors, and a listed mode's share of the heat is that of all its equivalent wavevectors together. The modes nearest Γ also stand for the longer waves that the mesh misses, so their shares, and those of the lowest frequencies, depend on the mesh.", "Tunnelling between branches is in the conductivity, and is left out of the shares of the heat and of the medians.", "An element's sites are numbered in the order in which the structure lists them.", "The heat capacity and the diffusivity too are the vibrations' alone.", "Wavevectors q are in the reciprocal axes of the conventional cell.", "The remaining notes are on the crystal's structure and ground state.", "r²SCAN can choose the wrong magnetic order, or give one to a crystal that really has none."], "caution": "Some of these results are doubtful; see the notes after them.", "structure": {"cell": {"a": 8.94, "b": 8.829, "c": 7.882, "beta": 107.78}, "sites": [["Cu", "2a", 0, 0, 0], ["Cu", "4e", 0.4053, 0.1277, 0.388], ["In", "4e", 0.2444, 0.5005, 0.2464], ["P", "4e", 0.0866, 0.1883, 0.356], ["P", "4e", 0.4011, 0.6623, 0.6589], ["O", "4e", 0.061, 0.6396, 0.1035], ["O", "4e", 0.0872, 0.1354, 0.8428], ["O", "4e", 0.1109, 0.1262, 0.1867], ["O", "4e", 0.2375, 0.1335, 0.5071], ["O", "4e", 0.268, 0.6105, 0.5003], ["O", "4e", 0.4045, 0.6622, 0.19], ["O", "4e", 0.4053, 0.5843, 0.833], ["O", "4e", 0.4366, 0.1474, 0.8805]], "relaxed_in": "r²SCAN", "starting_structure": "a measured one from the Crystallography Open Database"}, "values": {"conductivity_W_per_m_K": 2.3, "conductivity_by_axis_W_per_m_K": {"a": 2.1, "b": 2.6, "c": 2.2}, "principal_conductivities_W_per_m_K": [2.0, 2.3, 2.6], "isotopically_pure_conductivity_W_per_m_K": 2.3, "conductivity_in_100_nm_grains_W_per_m_K": 1.8, "conductivity_by_axis_within_one_100_nm_grain_W_per_m_K": {"a": 1.6, "b": 2.0, "c": 1.8}, "frequency_below_which_heat_is_carried_in_100_nm_grains_cm-1": {"50%": 54, "90%": 133}, "percent_of_heat_by_the_lowest_three_branches_in_100_nm_grains": 76, "lattice_thermal_diffusivity_mm2_per_s": 0.75, "isochoric_heat_capacity_MJ_per_m3_K": 3.05, "heat_carriers": {"median_free_path_nm": 32, "median_speed_km_per_s": 3.0, "median_lifetime_ps": 8.5, "percent_of_heat_capacity_that_carries_half_the_heat": 0.28}, "frequency_below_which_heat_is_carried_cm-1": {"50%": 50, "90%": 110}, "percent_of_heat_by_frequency_cm-1": {"0 to 40": 35, "40 to 60": 34, "60 to 80": 15, "80 to 100": 4, "100 to 120": 3, "120 to 140": 2, "140 to 160": 1, "160 to 180": 1, "over 180": 5}, "percent_of_heat_by_branch": {"1": 33, "2": 27, "3": 23, "4": 2, "5": 1, "6": 1, "7 to 150": 14}, "modes_that_carry_the_most_heat": [{"branch": 3, "at": "q = (0, 1/5, 0)", "equivalent_wavevectors": 2, "frequency_cm-1": 50, "speed_km_per_s": 6.4, "lifetime_ps": 14, "percent_of_heat": 6.5}, {"branch": 1, "at": "q = (1/5, 0, 0)", "equivalent_wavevectors": 2, "frequency_cm-1": 25, "speed_km_per_s": 3.4, "lifetime_ps": 28, "percent_of_heat": 3.7}, {"branch": 3, "at": "q = (1/5, 0, 0)", "equivalent_wavevectors": 2, "frequency_cm-1": 43, "speed_km_per_s": 5.3, "lifetime_ps": 11, "percent_of_heat": 3.6}, {"branch": 1, "at": "q = (0, 0, 1/5)", "equivalent_wavevectors": 2, "frequency_cm-1": 26, "speed_km_per_s": 2.8, "lifetime_ps": 32, "percent_of_heat": 3.3}, {"branch": 2, "at": "q = (1/5, 1/5, 0)", "equivalent_wavevectors": 4, "frequency_cm-1": 36, "speed_km_per_s": 3.2, "lifetime_ps": 15, "percent_of_heat": 3.0}, {"branch": 1, "at": "q = (0, 1/5, 0)", "equivalent_wavevectors": 2, "frequency_cm-1": 23, "speed_km_per_s": 2.9, "lifetime_ps": 31, "percent_of_heat": 3.0}, {"branch": 3, "at": "q = (1/5, 1/5, 0)", "equivalent_wavevectors": 4, "frequency_cm-1": 67, "speed_km_per_s": 5.2, "lifetime_ps": 5.4, "percent_of_heat": 2.9}, {"branch": 1, "at": "q = (1/5, 1/5, 0)", "equivalent_wavevectors": 4, "frequency_cm-1": 32, "speed_km_per_s": 2.9, "lifetime_ps": 18, "percent_of_heat": 2.9}], "heat_capacity_weighted_anharmonic_linewidth_percent_of_frequency": 4.1, "cubic_forces_at_classical_thermal_displacements_percent_of_harmonic": 19, "four_phonon_percent_of_heat_carrying_phonons_scattering": 13, "tunnelling_percent_of_conductivity": 25}, "ground_state": {"method": "r²SCAN", "program": "dft", "energy_above_hull_meV_per_atom": 2, "magnetic_order": "antiferromagnetic"}, "notes_on_the_results": {"notes": ["The direction of the lowest principal value lies 16° from the normal to b and c.", "The conductivity would be 12% higher without four-phonon scattering, and unchanged in the relaxation-time approximation.", "Our own correction for the longest sound waves, which phono3py's mesh samples poorly, gives 17% of the conductivity.", "The grains' walls are taken to scatter every phonon. The conductivity in grains includes 0.58 W/(m K) of tunnelling, which was calculated again with the walls' scattering added to the modes' widths. The values by axis within one grain include tunnelling.", "Tunnelling isn't calculated again for the mean values without four-phonon scattering and with one isotope of each element, but is held at 0.58 W/(m K).", "By the fitted force constants, the lowest optical mode at Γ is 72 cm⁻¹, with 49% of its kinetic energy on Cu (34% on Cu2 and 14% on Cu1), 26% on O and 16% on In; and the lowest mode of the waves that double the cell, at q = (0, 1/2, 0), is 52 cm⁻¹, with 30% of its kinetic energy on O, 28% on Cu (22% on Cu2), 28% on In and 14% on P. A mode can be low because its atoms are heavy, so these shares needn't show which atom is held most loosely.", "At 600 K its phonons are strongly damped. Heat then also shifts their frequencies, which is left out, and can change the value by a third or more.", "A separate calculation of its harmonic spectrum, by frozen waves, found no imaginary mode at its own wavevectors.", "The remaining notes are on the crystal's structure and ground state.", "Without a U, the gap in r²SCAN of a compound with moments on an open d shell can be several times too narrow."]}, "run_times": {"this_property": ["Drawing of randomly displaced supercells: 7 s on 4 vCPUs (AMD EPYC).", "r²SCAN single point, 74 runs (spin-polarised): from 29 s (150 atoms, 4 k-points) to 8.4 min (250 atoms, 9 k-points) on 16 vCPUs, summing to 2.8 h.", "PBEsol+U single point, 3 runs (50 atoms, spin-polarised): from 16 s (16 k-points) to 79 s (72 k-points) on 16 vCPUs (Intel Xeon), summing to 2.0 min.", "PBEsol+U search for the lowest filling of the orbitals (50 atoms, 6 k-points, spin-polarised, light settings): 1.8 min on 4 vCPUs (Intel Xeon).", "PBEsol+U relaxation (50 atoms, 16 k-points, spin-polarised, 6 steps): 46 s on 16 vCPUs (Intel Xeon).", "PBEsol+U single point with band energies, 2 runs (50 atoms, 72 k-points, spin-polarised): 1.9 min (bands at 96 k-points) and 2.4 min (bands at 68 k-points) on 16 vCPUs (Intel Xeon).", "PBEsol+U DFPT permittivity and Born charges with their ground state (50 atoms, 24 k-points, further k-points of its own for the field's response, spin-polarised): 2.8 min on 16 vCPUs (AMD EPYC).", "phono3py and FourPhonon, phonon Boltzmann transport with three-phonon scattering and randomly sampled four-phonon processes, after a fit of force constants to given forces (50 atoms, 125 three-phonon q-points): 24 min on 16 vCPUs (AMD EPYC).", "Together these used 54 vCPU-hours."]}}